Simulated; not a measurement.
{"formula": "Mg4RuIrSn2", "space_group": "P-6m2", "property": "Mössbauer parameters", "of": {"nucleus": "193Ir"}, "method": {"name": "r²SCAN", "program": "our DFT code", "known_error": "In our tests its isomer shifts missed 7 measured ones by 0.12 mm/s on average, of a range of 2.5, but none was in an alloy."}, "notes": ["The parameters are for atoms at rest. They are calculated with harder PAW data than usual. Velocities are for the γ ray of 73 keV. The splitting has the sign of eQVzz, for the ground level's tabulated quadrupole moment Q of +751 mb (Stone, IAEA, INDC(NDS)-0833, 2021).", "The isomer shift is against Ir metal, from the density at the nucleus by a straight line that is fitted to the measured shifts of 7 sites. So few sites make the known error itself unsure, and five of them are complex ions, which we calculated in salts of our own choice. We have compared this nucleus's splitting with measurement in only one oxide, where they agreed.", "Spin–orbit coupling is left out, which can move the gradients at and beside Ir and Sn. In our tests it moved some heavy elements' by next to nothing, and Bi's in Bi₂Se₃ by over half.", "In our repeats, our DFT code's and VASP's largest splittings of this nucleus differed by over a quarter in 8 of 34 crystals."], "structure": {"cell": {"a": 4.543, "c": 8.613}, "sites": [["Mg", "2g", 0, 0, 0.3261], ["Mg", "2h", "1/3", "2/3", 0.1735], ["Ru", "1a", 0, 0, 0], ["Ir", "1d", "1/3", "2/3", 0.5], ["Sn", "1e", "2/3", "1/3", 0], ["Sn", "1f", "2/3", "1/3", 0.5]], "relaxed_in": "r²SCAN", "starting_structure": "a calculated one from the Open Quantum Materials Database"}, "values": {"sites": {"Ir": {"isomer_shift_mm_per_s": 0.1}}}, "ground_state": {"method": "r²SCAN", "program": "our DFT code", "energy_above_hull_meV_per_atom": 21, "magnetic_order": "none"}, "notes_on_the_results": {"notes": ["At Ir, a coarser mesh of k-points changes the quadrupole splitting by 0.16 mm/s.", "By Löwdin's projections, Ir's d orbitals hold 8.52 electrons, and dxy + dx²−y² − (dxz + dyz)/2 − dz² is −0.09, with z along the axis of Vzz. These counts move charge from anions to cations, so they compare only between sites with like neighbours, and to about 0.03 electron. A positive imbalance makes Vzz more positive, but uneven p orbitals, which aren't counted, often outweigh it."]}, "run_times": {"this_property": ["Our DFT code, r²SCAN single point with electric field gradients (8 atoms, 3,240 k-points, 800 eV cutoff): 60 s on 16 vCPUs (AMD EPYC).", "Our DFT code, r²SCAN single point with electric field gradients (8 atoms, 1,568 k-points, 800 eV cutoff): 2.0 min on 4 vCPUs (AMD EPYC).", "Our DFT code, r²SCAN single point (8 atoms, 726 k-points): 25 s on 4 vCPUs (AMD EPYC).", "Together these used 26 vCPU-minutes."]}}